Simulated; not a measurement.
{"formula": "Y4ZrIr5", "space_group": "P4/mmm", "property": "electric field gradients and quadrupole couplings", "method": {"name": "r²SCAN", "program": "dft", "known_error": "These runs use's own PAW data, which differ from the ground state's."}, "notes": ["The gradients are for atoms at rest. Vzz is the tensor's principal value of largest size. A coupling is the size of eQVzz/h, for the isotope's tabulated quadrupole moment Q (Stone, IAEA, INDC(NDS)-0833, 2021). A site's number counts its element's sites in the structure's order.", "Spin–orbit coupling is left out, which can move the gradients at and beside Ir. In our tests it moved some heavy elements' by next to nothing, and Bi's in Bi₂Se₃ by over half."], "caution": "Some of these results are doubtful; see the notes after them.", "values": {"sites": {"Y1": {"Vzz_1e21_V_per_m2": -3.27, "asymmetry": 0.0}, "Y2": {"Vzz_1e21_V_per_m2": -4.14, "asymmetry": 0.0}, "Zr": {"Vzz_1e21_V_per_m2": 1.08, "asymmetry": 0.0, "isotope": "91Zr", "quadrupole_coupling_size_MHz": 4.6, "highest_NQR_line_MHz": 1.38}, "Ir1": {"Vzz_1e21_V_per_m2": 11.1, "asymmetry": 0.0, "Vzz_axis": "along c", "isotope": "191Ir", "quadrupole_coupling_size_MHz": 218, "highest_NQR_line_MHz": 109}, "Ir2": {"Vzz_1e21_V_per_m2": -5.22, "asymmetry": 0.0, "Vzz_axis": "along c (towards a neighbouring Ir)", "isotope": "191Ir", "quadrupole_coupling_size_MHz": 103, "highest_NQR_line_MHz": 51.5}, "Ir3": {"Vzz_1e21_V_per_m2": 10.8, "asymmetry": 0.0, "Vzz_axis": "along c", "isotope": "191Ir", "quadrupole_coupling_size_MHz": 212, "highest_NQR_line_MHz": 106}}}, "structure": {"cell": {"a": 3.327, "c": 17.658}, "sites": [["Y", "2g", 0, 0, 0.1973], ["Y", "2g", 0, 0, 0.3991], ["Zr", "1a", 0, 0, 0], ["Ir", "1d", 0.5, 0.5, 0.5], ["Ir", "2h", 0.5, 0.5, 0.0873], ["Ir", "2h", 0.5, 0.5, 0.2961]], "relaxed_in": "r²SCAN", "starting_structure": "a calculated one from the Alexandria database"}, "ground_state": {"method": "r²SCAN", "program": "dft", "energy_above_hull_meV_per_atom": 19, "magnetic_order": "none"}, "notes_on_the_results": {"notes": ["At Ir2, a coarser mesh of k-points changes the gradient by 6%.", "By Löwdin's projections in the DFT code, Ir1's d orbitals hold 8.14 electrons, and dxy + dx²−y² − (dxz + dyz)/2 − dz² is −0.08, with z along the axis of Vzz; Ir2's d orbitals hold 8.10 electrons, and dxy + dx²−y² − (dxz + dyz)/2 − dz² is −0.06, with z along the axis of Vzz; Ir3's d orbitals hold 8.13 electrons, and dxy + dx²−y² − (dxz + dyz)/2 − dz² is −0.08, with z along the axis of Vzz. These counts move charge from anions to cations, so they compare only between sites with like neighbours, and to about 0.03 electron. A positive imbalance makes Vzz more positive, but uneven p orbitals, which aren't counted, often outweigh it.", "The gradient at Ir1, Ir2 and Ir3 is less sure than the known error says.", "At Y1, Y2 and Zr, a coarser mesh of k-points may change the gradient by up to a quarter, or by 0.04 × 10²¹ V/m² where it is small."]}, "run_times": {"this_property": ["r²SCAN single point with electric field gradients (10 atoms, 2,028 k-points): 98 s on 4 vCPUs (Intel Xeon).", "r²SCAN single point with electric field gradients on a coarser k-mesh as a check (10 atoms, 968 k-points): 51 s on 4 vCPUs (Intel Xeon).", "r²SCAN single point (10 atoms, 484 k-points): 26 s on 4 vCPUs (AMD EPYC).", "Together these used 12 vCPU-minutes."]}}